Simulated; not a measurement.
{"material": "YC₂ on Si(111)", "family": "metallic compounds on silicon and germanium", "design": {"semiconductor": "Si", "face": "(111)", "contact": "YC2"}, "name": "YC₂ on Si(111)", "semiconductor": "Si", "semiconductor_face": "(111)", "contact": "YC2", "contact_structure": "relaxed from COD 1532420", "contact_space_group": "I4/mmm", "spin": "none, so any magnetic order is left out", "terminating_element": null, "segregated_element": null, "method": "Periodic cells of alternating semiconductor and contact, each with two interfaces and its own orientation of the contact, which takes the strain. The learned potential PET-MAD chose each cell's endings and arrangement. Our DFT code then relaxed all but the semiconductor's middle in r²SCAN (PAW, 480 eV). A barrier joins r²SCAN's Fermi level to the bulk's HSE06 band edges through the electrostatic potential in that middle, with spin–orbit coupling in the valence edge. It and the interface energy are means of the cell's two interfaces. The interface energy is against the bulk semiconductor and the strained contact, whose strain energy is the learned potential's, at the chemical potentials given, which are in the middle of any range that is left free, and against the pure element for any added atoms. That with no reservoir has each cell at the potentials that favour it least, of those that the two crystals allow. A relaxation has settled once its forces are under 0.12 eV/Å and the next step promises under 0.03 eV, or once they are under 0.35 eV/Å and two steps have gained under 0.03 eV.", "check_against_measurements": {"summary": "This method failed its comparison with measurements on such contacts. Against published barriers of 12 compound contacts on Si and Ge, half of them sputtered nitrides and most with one reading, it was 0.30 eV off (root mean square). The difference between two contacts was 0.36 eV off, which is worse than the 0.26 eV of predicting none, and had the right sign in only 7 of 18 pairs that differ by 0.2 eV or more. Three of the nitrides, including the worst miss, had an amorphous layer at the interface, which the calculation lacks, but it fails without them too. SiGe and interface energies are unchecked. So these values are this method's, and aren't known to be a real contact's.", "properties": {}}, "notes": ["every interface is clean and at 0 K; the search lets the outer 3 to 4 Å of each crystal mix, which for a reactive metal can take up most or all of the contact, as that may be only 11 Å thick", "the search is short and can miss the lowest arrangement, and the barriers have no image lowering or band bending", "the k-mesh is shifted to leave out the zone's centre, so states at a band's very edge aren't sampled; a negative barrier means that the Fermi level lies in the band, and its size is rough", "VASP supplied the band edges' small steps from the k-mesh to the true extrema, and the spin–orbit shift"], "electron_barrier_eV": 0.65, "hole_barrier_eV": 0.47, "hse06_band_gap_eV": 1.12, "interface_energy_J_per_m2": 0.06, "interface_energy_with_no_reservoir_J_per_m2": 0.45, "values_are": "means over the cells", "cells_without_a_result": 0, "barrier_standard_error_eV": 0.09, "barrier_standard_error_is": "from these cells' scatter", "chemical_potentials_against_the_elements_eV": {"Si": 0.0, "Y": -0.67, "C": -0.34}, "cells": [{"contact_face": "(101)", "contact_strains_percent": [5.8, 3.0], "area_angstrom2": 115.3, "formula": "C64Si144Y40", "electron_barrier_eV": 0.7, "hole_barrier_eV": 0.42, "interface_energy_J_per_m2": 0.07, "k_mesh": [4, 2, 1], "largest_force_eV_per_angstrom": 0.102, "relaxation_settled": true, "thickest_mixed_layer_angstrom": 0.0, "contact_atoms": 104, "contact_atoms_over_3.6_angstrom_from_the_semiconductors": 83, "structure_from_the_learned_potential": {"lattice_angstrom": [[-1.923, 9.993, 0.0], [-11.539, 0.0, 0.0], [1.856, 2.453, 39.406]], "species": ["Y", "Y", "Y", "Y", "Y", "Y", "Y", "Y", "C", "C", "C", "C", "C", "C", "C", "C", "C", "C", "C", "C", "C", "C", "C", "C", "Y", "Y", "Y", "Y", "Y", "Y", "Y", "Y", "Si", "Si", "Si", "Si", "Si", "Si", "Si", "Si", "Si", "Si", "Si", "Si", "Si", "Si", "Si", "Si", "Si", "Si", "Si", "Si", "Si", "Si", "Si", "Si", "Si", "Si", "Si", "Si", "Si", "Si", "Si", "Si", "Si", "Si", "Si", "Si", "Si", "Si", "Si", "Si", "Si", "Si", "Si", "Si", "Si", "Si", "Si", "Si", "Si", "Si", "Si", "Si", "Si", "Si", "Si", "Si", "Si", "Si", "Si", "Si", "Si", "Si", "Si", "Si", "Si", "Si", "Si", "Si", "Si", "Si", "Si", "Si", "Si", "Si", "Si", "Si", "Si", "Si", "Si", "Si", "Si", "Si", "Si", "Si", "Si", "Si", "Si", "Si", "Si", "Si", "Si", "Si", "Si", "Si", "Si", "Si", "Si", "Si", "Si", "Si", "Si", "Si", "Si", "Si", "Si", "Si", "Si", "Si", "Si", "Si", "Si", "Si", "Si", "Si", "Si", "Si", "Si", "Si", "Si", "Si", "Si", "Si", "Si", "Si", "Si", "Si", "Si", "Si", "Si", "Si", "Si", "Si", "Si", "Si", "Si", "Si", "Si", "Si", "Si", "Si", "Si", "Si", "Si", "Si", "Y", "Y", "Y", "Y", "Y", "Y", "Y", "Y", "C", "C", "C", "C", "C", "C", "C", "C", "C", "C", "C", "C", "C", "C", "C", "C", "Y", "Y", "Y", "Y", "Y", "Y", "Y", "Y", "C", "C", "C", "C", "C", "C", "C", "C", "C", "C", "C", "C", "C", "C", "C", "C", "Y", "Y", "Y", "Y", "Y", "Y", "Y", "Y", "C", "C", "C", "C", "C", "C", "C", "C", "C", "C", "C", "C", "C", "C", "C", "C"], "cartesian_positions_angstrom": [[-5.8, 8.722, -16.674], [-6.522, 4.997, -16.673], [-9.914, 7.41, -16.662], [-10.674, 3.649, -16.661], [-2.482, 6.184, -16.638], [-7.324, 1.224, -16.655], [-13.324, 9.912, -16.644], [-3.24, 2.471, -16.634], [-1.114, 2.09, -15.512], [-7.764, 7.102, -15.517], [-5.207, 0.936, -15.502], [-11.236, 9.53, -15.498], [-3.711, 8.42, -15.482], [-11.886, 5.758, -15.489], [-8.594, 3.267, -15.49], [-4.446, 4.63, -15.457], [-11.499, 1.876, -14.926], [-10.712, 5.609, -14.912], [-10.073, 9.385, -14.915], [-7.431, 3.189, -14.903], [-2.577, 8.173, -14.865], [-6.617, 6.982, -14.87], [-4.072, 0.729, -14.87], [-3.315, 4.427, -14.82], [-7.933, 9.111, -14.037], [-8.555, 5.301, -13.958], [-12.052, 7.659, -13.876], [-1.209, 4.003, -13.835], [-1.995, 0.413, -13.833], [-4.482, 6.657, -13.814], [-5.368, 2.933, -13.814], [-9.468, 1.445, -13.803], [-1.945, 5.686, -11.525], [-5.854, 5.429, -11.515], [-7.579, 2.192, -11.528], [-11.541, 2.209, -11.52], [-3.674, 2.179, -11.495], [-3.899, 8.766, -11.436], [-9.726, 5.614, -11.398], [-11.524, 9.043, -11.403], [-7.671, 8.843, -11.233], [-9.572, 3.325, -10.705], [-1.851, 3.43, -10.647], [-5.663, 3.256, -10.632], [-1.994, 9.988, -10.623], [-3.934, 6.573, -10.611], [-11.599, 6.786, -10.592], [-7.727, 6.59, -10.577], [-5.726, 9.982, -10.569], [-7.658, 0.039, -10.544], [-9.596, 3.311, -8.31], [-1.882, 3.372, -8.273], [-5.733, 3.301, -8.263], [-0.025, 0.015, -8.259], [-3.868, 6.644, -8.249], [-11.552, 6.701, -8.239], [-7.692, 6.624, -8.23], [-5.741, 10.002, -8.224], [-7.694, 0.018, -8.208], [-11.498, 4.461, -7.478], [-7.676, 4.403, -7.47], [-1.948, 7.786, -7.467], [-9.608, 7.777, -7.461], [-3.826, 4.432, -7.465], [-5.778, 7.769, -7.461], [-9.633, 1.112, -7.46], [-1.914, 1.146, -7.458], [-5.752, 1.097, -7.45], [-7.693, 4.442, -5.104], [-9.616, 7.773, -5.104], [-9.616, 1.11, -5.104], [-3.846, 4.442, -5.104], [-5.77, 7.773, -5.104], [-5.77, 1.11, -5.104], [-11.539, 4.442, -5.104], [-1.923, 7.773, -5.104], [-1.923, 1.11, -5.104], [-5.77, 5.552, -4.318], [-7.693, 8.883, -4.318], [-7.693, 2.221, -4.318], [-1.923, 5.552, -4.318], [-3.846, 8.883, -4.318], [-3.846, 2.221, -4.318], [-9.616, 5.552, -4.318], [-11.539, 8.883, -4.318], [-11.539, 2.221, -4.318], [-5.77, 5.552, -1.963], [-7.693, 8.883, -1.963], [-7.693, 2.221, -1.963], [-1.923, 5.552, -1.963], [-3.846, 8.883, -1.963], [-3.846, 2.221, -1.963], [-9.616, 5.552, -1.963], [-11.539, 8.883, -1.963], [-11.539, 2.221, -1.963], [-3.846, 6.662, -1.178], [-5.77, 9.993, -1.178], [-5.77, 3.331, -1.178], [-11.539, 6.662, -1.178], [-1.923, 9.993, -1.178], [-1.923, 3.331, -1.178], [-7.693, 6.662, -1.178], [-9.616, 9.993, -1.178], [-9.616, 3.331, -1.178], [-3.846, 6.662, 1.178], [-5.77, 9.993, 1.178], [-5.77, 3.331, 1.178], [-11.539, 6.662, 1.178], [-1.923, 9.993, 1.178], [-1.923, 3.331, 1.178], [-7.693, 6.662, 1.178], [-9.616, 9.993, 1.178], [-9.616, 3.331, 1.178], [-1.923, 7.773, 1.963], [-1.923, 1.11, 1.963], [-3.846, 4.442, 1.963], [-9.616, 7.773, 1.963], [-9.616, 1.11, 1.963], [-11.539, 4.442, 1.963], [-5.77, 7.773, 1.963], [-5.77, 1.11, 1.963], [-7.693, 4.442, 1.963], [-1.923, 7.773, 4.318], [-1.923, 1.11, 4.318], [-3.846, 4.442, 4.318], [-9.616, 7.773, 4.318], [-9.616, 1.11, 4.318], [-11.539, 4.442, 4.318], [-5.77, 7.773, 4.318], [-5.77, 1.11, 4.318], [-7.693, 4.442, 4.318], [-11.539, 8.883, 5.104], [-11.539, 2.221, 5.104], [-1.923, 5.552, 5.104], [-7.693, 8.883, 5.104], [-7.693, 2.221, 5.104], [-9.616, 5.552, 5.104], [-3.846, 8.883, 5.104], [-3.846, 2.221, 5.104], [-5.77, 5.552, 5.104], [-5.782, 5.555, 7.447], [-9.609, 5.516, 7.457], [-7.722, 2.223, 7.46], [-1.897, 5.546, 7.459], [-3.866, 8.879, 7.464], [-11.52, 8.871, 7.469], [-3.859, 2.258, 7.467], [-7.689, 8.891, 7.47], [-11.576, 2.208, 7.477], [-3.837, 6.637, 8.19], [-13.462, 9.962, 8.225], [-7.704, 6.657, 8.224], [-5.812, 3.344, 8.24], [-11.501, 6.646, 8.244], [-3.856, 0.048, 8.247], [-7.683, 0.018, 8.269], [-9.653, 3.294, 8.279], [-1.939, 3.348, 8.31], [-3.862, 6.613, 10.521], [-7.689, 6.678, 10.568], [-13.44, 9.896, 10.574], [-5.913, 3.367, 10.596], [-11.448, 6.68, 10.602], [-3.841, 0.09, 10.608], [-7.654, 0.067, 10.644], [-9.67, 3.256, 10.659], [-1.976, 3.343, 10.707], [-5.736, 7.822, 11.237], [-1.917, 7.639, 11.343], [-1.834, 1.07, 11.443], [-4.017, 4.434, 11.457], [-9.533, 7.852, 11.452], [-11.536, 4.472, 11.489], [-7.827, 4.489, 11.502], [-9.655, 0.995, 11.545], [-5.749, 1.223, 11.569], [-2.265, 5.414, 13.578], [-9.367, 9.955, 13.775], [-10.738, 2.618, 13.831], [-9.944, 6.212, 13.848], [-1.836, 9.057, 13.856], [-6.345, 3.612, 13.871], [-3.359, 1.291, 13.9], [-5.995, 7.461, 14.019], [-3.551, 3.819, 14.712], [-8.619, 2.207, 14.786], [-11.307, 8.47, 14.825], [-7.255, 9.581, 14.85], [-3.798, 7.288, 14.858], [-7.862, 5.826, 14.878], [-11.964, 4.767, 14.923], [-1.257, 1.073, 14.961], [-4.335, 3.016, 15.367], [-7.491, 1.98, 15.414], [-6.692, 5.543, 15.422], [-2.646, 7.147, 15.456], [-10.178, 8.188, 15.448], [-6.115, 9.466, 15.497], [-11.606, 0.892, 15.514], [-10.836, 4.507, 15.536], [-4.57, 5.332, 16.572], [-8.7, 4.099, 16.613], [-12.096, 6.707, 16.627], [-9.471, 0.424, 16.622], [-3.968, 9.198, 16.654], [-8.104, 7.824, 16.659], [-5.491, 1.492, 16.718], [-1.255, 2.959, 16.667], [-1.843, 8.835, 17.916], [-3.282, 1.313, 17.919], [-5.924, 7.49, 17.862], [-7.392, -0.022, 17.943], [-10.747, 2.573, 17.901], [-2.517, 5.018, 17.869], [-6.635, 3.742, 17.952], [-10.01, 6.283, 17.933], [-12.241, 8.633, 18.477], [-2.133, 1.174, 18.486], [-4.779, 7.362, 18.437], [-8.185, 9.766, 18.536], [-9.599, 2.365, 18.455], [-1.402, 4.898, 18.502], [-5.483, 3.614, 18.501], [-8.861, 6.076, 18.473], [-6.012, 9.49, 19.694], [-7.488, 1.981, 19.701], [-10.124, 8.235, 19.71], [-11.536, 0.788, 19.692], [-3.367, 3.279, 19.706], [-6.728, 5.741, 19.666], [-10.827, 4.517, 19.691], [-2.652, 7.03, 19.676], [-3.874, 9.181, 20.901], [-5.332, 1.652, 20.909], [-7.977, 7.864, 20.916], [-9.415, 0.409, 20.923], [-1.251, 2.952, 20.92], [-4.619, 5.429, 20.901], [-8.705, 4.148, 20.894], [-12.087, 6.68, 20.928], [-2.733, 9.022, 21.482], [-4.183, 1.515, 21.473], [-6.821, 7.727, 21.466], [-8.274, 0.215, 21.488], [-11.64, 2.768, 21.463], [-3.475, 5.284, 21.469], [-7.563, 3.977, 21.454], [-10.942, 6.481, 21.477]]}, "structure_relaxed_in_r2scan": {"lattice_angstrom": [[-1.923, 9.993, 0.0], [-11.539, 0.0, 0.0], [1.841, 2.439, 39.376]], "species": ["Y", "Y", "Y", "Y", "Y", "Y", "Y", "Y", "C", "C", "C", "C", "C", "C", "C", "C", "C", "C", "C", "C", "C", "C", "C", "C", "Y", "Y", "Y", "Y", "Y", "Y", "Y", "Y", "Si", "Si", "Si", "Si", "Si", "Si", "Si", "Si", "Si", "Si", "Si", "Si", "Si", "Si", "Si", "Si", "Si", "Si", "Si", "Si", "Si", "Si", "Si", "Si", "Si", "Si", "Si", "Si", "Si", "Si", "Si", "Si", "Si", "Si", "Si", "Si", "Si", "Si", "Si", "Si", "Si", "Si", "Si", "Si", "Si", "Si", "Si", "Si", "Si", "Si", "Si", "Si", "Si", "Si", "Si", "Si", "Si", "Si", "Si", "Si", "Si", "Si", "Si", "Si", "Si", "Si", "Si", "Si", "Si", "Si", "Si", "Si", "Si", "Si", "Si", "Si", "Si", "Si", "Si", "Si", "Si", "Si", "Si", "Si", "Si", "Si", "Si", "Si", "Si", "Si", "Si", "Si", "Si", "Si", "Si", "Si", "Si", "Si", "Si", "Si", "Si", "Si", "Si", "Si", "Si", "Si", "Si", "Si", "Si", "Si", "Si", "Si", "Si", "Si", "Si", "Si", "Si", "Si", "Si", "Si", "Si", "Si", "Si", "Si", "Si", "Si", "Si", "Si", "Si", "Si", "Si", "Si", "Si", "Si", "Si", "Si", "Si", "Si", "Si", "Si", "Si", "Si", "Si", "Si", "Y", "Y", "Y", "Y", "Y", "Y", "Y", "Y", "C", "C", "C", "C", "C", "C", "C", "C", "C", "C", "C", "C", "C", "C", "C", "C", "Y", "Y", "Y", "Y", "Y", "Y", "Y", "Y", "C", "C", "C", "C", "C", "C", "C", "C", "C", "C", "C", "C", "C", "C", "C", "C", "Y", "Y", "Y", "Y", "Y", "Y", "Y", "Y", "C", "C", "C", "C", "C", "C", "C", "C", "C", "C", "C", "C", "C", "C", "C", "C"], "cartesian_positions_angstrom": [[-5.763, 8.726, -16.674], [-6.518, 5.009, -16.677], [-9.903, 7.404, -16.647], [-10.671, 3.638, -16.649], [-2.473, 6.196, -16.638], [-7.329, 1.252, -16.647], [-13.33, 9.911, -16.622], [-3.226, 2.484, -16.645], [-1.107, 2.092, -15.527], [-7.743, 7.091, -15.502], [-5.192, 1.013, -15.504], [-11.222, 9.514, -15.497], [-3.69, 8.428, -15.472], [-11.873, 5.733, -15.483], [-8.609, 3.233, -15.462], [-4.446, 4.659, -15.465], [-11.495, 1.855, -14.944], [-10.695, 5.586, -14.919], [-10.048, 9.375, -14.943], [-7.432, 3.208, -14.902], [-2.548, 8.154, -14.877], [-6.585, 7.002, -14.877], [-4.059, 0.75, -14.899], [-3.32, 4.444, -14.836], [-7.892, 9.139, -14.056], [-8.538, 5.308, -13.928], [-12.06, 7.619, -13.823], [-1.241, 3.983, -13.798], [-2.0, 0.436, -13.78], [-4.466, 6.708, -13.761], [-5.394, 3.0, -13.765], [-9.507, 1.403, -13.736], [-1.959, 5.686, -11.526], [-5.861, 5.403, -11.517], [-7.57, 2.179, -11.516], [-11.558, 2.194, -11.502], [-3.672, 2.171, -11.493], [-3.905, 8.76, -11.422], [-9.744, 5.581, -11.382], [-11.535, 9.059, -11.408], [-7.678, 8.827, -11.277], [-9.578, 3.304, -10.69], [-1.865, 3.416, -10.634], [-5.665, 3.244, -10.613], [-2.001, 9.979, -10.604], [-3.945, 6.566, -10.604], [-11.606, 6.783, -10.6], [-7.735, 6.579, -10.589], [-5.74, 9.965, -10.574], [-7.652, 0.018, -10.543], [-9.598, 3.311, -8.296], [-1.887, 3.377, -8.261], [-5.735, 3.305, -8.247], [-0.032, 0.015, -8.245], [-3.876, 6.646, -8.243], [-11.56, 6.708, -8.242], [-7.693, 6.629, -8.236], [-5.748, 10.008, -8.225], [-7.698, 0.02, -8.206], [-11.503, 4.467, -7.484], [-7.679, 4.411, -7.474], [-1.955, 7.785, -7.466], [-9.611, 7.779, -7.468], [-3.831, 4.437, -7.463], [-5.783, 7.775, -7.465], [-9.635, 1.111, -7.459], [-1.921, 1.148, -7.458], [-5.758, 1.1, -7.449], [-7.693, 4.442, -5.104], [-9.616, 7.773, -5.104], [-9.616, 1.11, -5.104], [-3.846, 4.442, -5.104], [-5.77, 7.773, -5.104], [-5.77, 1.11, -5.104], [-11.539, 4.442, -5.104], [-1.923, 7.773, -5.104], [-1.923, 1.11, -5.104], [-5.77, 5.552, -4.318], [-7.693, 8.883, -4.318], [-7.693, 2.221, -4.318], [-1.923, 5.552, -4.318], [-3.846, 8.883, -4.318], [-3.846, 2.221, -4.318], [-9.616, 5.552, -4.318], [-11.539, 8.883, -4.318], [-11.539, 2.221, -4.318], [-5.77, 5.552, -1.963], [-7.693, 8.883, -1.963], [-7.693, 2.221, -1.963], [-1.923, 5.552, -1.963], [-3.846, 8.883, -1.963], [-3.846, 2.221, -1.963], [-9.616, 5.552, -1.963], [-11.539, 8.883, -1.963], [-11.539, 2.221, -1.963], [-3.846, 6.662, -1.178], [-5.77, 9.993, -1.178], [-5.77, 3.331, -1.178], [-11.539, 6.662, -1.178], [-1.923, 9.993, -1.178], [-1.923, 3.331, -1.178], [-7.693, 6.662, -1.178], [-9.616, 9.993, -1.178], [-9.616, 3.331, -1.178], [-3.846, 6.662, 1.178], [-5.77, 9.993, 1.178], [-5.77, 3.331, 1.178], [-11.539, 6.662, 1.178], [-1.923, 9.993, 1.178], [-1.923, 3.331, 1.178], [-7.693, 6.662, 1.178], [-9.616, 9.993, 1.178], [-9.616, 3.331, 1.178], [-1.923, 7.773, 1.963], [-1.923, 1.11, 1.963], [-3.846, 4.442, 1.963], [-9.616, 7.773, 1.963], [-9.616, 1.11, 1.963], [-11.539, 4.442, 1.963], [-5.77, 7.773, 1.963], [-5.77, 1.11, 1.963], [-7.693, 4.442, 1.963], [-1.923, 7.773, 4.318], [-1.923, 1.11, 4.318], [-3.846, 4.442, 4.318], [-9.616, 7.773, 4.318], [-9.616, 1.11, 4.318], [-11.539, 4.442, 4.318], [-5.77, 7.773, 4.318], [-5.77, 1.11, 4.318], [-7.693, 4.442, 4.318], [-11.539, 8.883, 5.104], [-11.539, 2.221, 5.104], [-1.923, 5.552, 5.104], [-7.693, 8.883, 5.104], [-7.693, 2.221, 5.104], [-9.616, 5.552, 5.104], [-3.846, 8.883, 5.104], [-3.846, 2.221, 5.104], [-5.77, 5.552, 5.104], [-5.78, 5.558, 7.449], [-9.604, 5.523, 7.459], [-7.718, 2.224, 7.457], [-1.901, 5.552, 7.458], [-3.862, 8.884, 7.471], [-11.516, 8.877, 7.468], [-3.855, 2.257, 7.467], [-7.684, 8.892, 7.475], [-11.571, 2.213, 7.479], [-3.839, 6.642, 8.199], [-13.456, 9.967, 8.224], [-7.7, 6.66, 8.235], [-5.808, 3.344, 8.224], [-11.5, 6.65, 8.232], [-3.852, 0.051, 8.255], [-7.677, 0.021, 8.26], [-9.647, 3.298, 8.276], [-1.938, 3.354, 8.304], [-3.87, 6.629, 10.535], [-7.681, 6.704, 10.586], [-13.426, 9.906, 10.572], [-5.908, 3.378, 10.576], [-11.45, 6.693, 10.586], [-3.821, 0.109, 10.62], [-7.647, 0.084, 10.632], [-9.654, 3.277, 10.655], [-1.967, 3.359, 10.7], [-5.727, 7.854, 11.271], [-1.91, 7.641, 11.353], [-1.804, 1.096, 11.449], [-4.022, 4.437, 11.455], [-9.54, 7.872, 11.44], [-11.521, 4.492, 11.488], [-7.814, 4.508, 11.506], [-9.641, 1.006, 11.543], [-5.741, 1.244, 11.567], [-2.245, 5.401, 13.566], [-9.364, 9.939, 13.751], [-10.723, 2.624, 13.803], [-9.927, 6.203, 13.794], [-1.832, 9.06, 13.83], [-6.261, 3.562, 13.84], [-3.348, 1.281, 13.881], [-6.008, 7.435, 14.019], [-3.465, 3.782, 14.732], [-8.625, 2.194, 14.806], [-11.316, 8.486, 14.853], [-7.277, 9.558, 14.876], [-3.814, 7.285, 14.881], [-7.878, 5.851, 14.903], [-11.947, 4.782, 14.949], [-1.245, 1.055, 14.984], [-4.31, 3.024, 15.377], [-7.496, 1.954, 15.42], [-6.723, 5.485, 15.411], [-2.639, 7.169, 15.435], [-10.186, 8.189, 15.449], [-6.122, 9.472, 15.486], [-11.597, 0.905, 15.529], [-10.817, 4.514, 15.545], [-4.566, 5.297, 16.559], [-8.683, 4.101, 16.605], [-12.102, 6.71, 16.628], [-9.46, 0.435, 16.648], [-3.976, 9.165, 16.654], [-8.109, 7.841, 16.669], [-5.484, 1.515, 16.73], [-1.32, 2.976, 16.654], [-1.845, 8.827, 17.896], [-3.283, 1.304, 17.91], [-5.928, 7.487, 17.845], [-7.393, -0.017, 17.943], [-10.772, 2.582, 17.869], [-2.52, 5.018, 17.851], [-6.647, 3.726, 17.954], [-10.01, 6.29, 17.916], [-12.244, 8.642, 18.467], [-2.139, 1.15, 18.487], [-4.789, 7.35, 18.437], [-8.179, 9.774, 18.53], [-9.634, 2.375, 18.449], [-1.4, 4.908, 18.488], [-5.496, 3.597, 18.506], [-8.867, 6.07, 18.466], [-6.016, 9.488, 19.677], [-7.495, 1.977, 19.698], [-10.116, 8.243, 19.696], [-11.541, 0.79, 19.677], [-3.367, 3.292, 19.691], [-6.724, 5.723, 19.643], [-10.843, 4.517, 19.665], [-2.656, 7.022, 19.647], [-3.875, 9.176, 20.891], [-5.328, 1.658, 20.905], [-7.974, 7.868, 20.896], [-9.412, 0.401, 20.914], [-1.249, 2.949, 20.892], [-4.626, 5.416, 20.892], [-8.722, 4.136, 20.879], [-12.082, 6.672, 20.896], [-2.729, 9.012, 21.465], [-4.188, 1.508, 21.487], [-6.828, 7.71, 21.461], [-8.274, 0.208, 21.487], [-11.647, 2.752, 21.455], [-3.478, 5.287, 21.46], [-7.582, 3.968, 21.446], [-10.942, 6.482, 21.465]]}}, {"contact_face": "(101)", "contact_strains_percent": [5.8, 3.0], "area_angstrom2": 115.3, "formula": "C64Si140Y41", "electron_barrier_eV": 0.48, "hole_barrier_eV": 0.64, "interface_energy_J_per_m2": 0.08, "rough_electron_barriers_at_the_semiconductors_upper_and_lower_faces_from_the_field_in_its_middle_eV": [0.23, 0.72], "k_mesh": [4, 2, 1], "largest_force_eV_per_angstrom": 0.118, "relaxation_settled": true, "thickest_mixed_layer_angstrom": 0.8, "contact_atoms": 105, "contact_atoms_over_3.6_angstrom_from_the_semiconductors": 82, "structure_from_the_learned_potential": {"lattice_angstrom": [[-1.923, 9.993, 0.0], [-11.539, 0.0, 0.0], [0.723, -3.02, 38.79]], "species": ["Y", "Y", "Y", "Y", "Y", "Y", "Y", "Y", "C", "C", "C", "C", "C", "C", "C", "C", "C", "C", "C", "C", "C", "C", "C", "C", "Y", "Y", "Y", "Y", "Y", "Y", "Y", "Y", "Si", "Si", "Si", "Si", "Si", "Si", "Si", "Si", "Si", "Si", "Si", "Si", "Si", "Si", "Si", "Si", "Si", "Si", "Si", "Si", "Si", "Si", "Si", "Si", "Si", "Si", "Si", "Si", "Si", "Si", "Si", "Si", "Si", "Si", "Si", "Si", "Si", "Si", "Si", "Si", "Si", "Si", "Si", "Si", "Si", "Si", "Si", "Si", "Si", "Si", "Si", "Si", "Si", "Si", "Si", "Si", "Si", "Si", "Si", "Si", "Si", "Si", "Si", "Si", "Si", "Si", "Si", "Si", "Si", "Si", "Si", "Si", "Si", "Si", "Si", "Si", "Si", "Si", "Si", "Si", "Si", "Si", "Si", "Si", "Si", "Si", "Si", "Si", "Si", "Si", "Si", "Si", "Si", "Si", "Si", "Si", "Si", "Si", "Si", "Si", "Si", "Si", "Si", "Si", "Si", "Si", "Si", "Si", "Si", "Si", "Si", "Si", "Si", "Si", "Si", "Si", "Si", "Si", "Si", "Si", "Si", "Si", "Si", "Si", "Si", "Si", "Si", "Si", "Si", "Si", "Si", "Y", "Si", "Si", "Si", "Si", "Si", "Si", "Si", "Si", "Si", "C", "Y", "Y", "Y", "Y", "Y", "Y", "Y", "Y", "C", "C", "C", "C", "C", "C", "C", "C", "C", "C", "C", "C", "C", "C", "C", "Y", "Y", "Y", "Y", "Y", "Y", "Y", "Y", "C", "C", "C", "C", "C", "C", "C", "C", "C", "C", "C", "C", "C", "C", "C", "C", "Y", "Y", "Y", "Y", "Y", "Y", "Y", "Y", "C", "C", "C", "C", "C", "C", "C", "C", "C", "C", "C", "C", "C", "C", "C", "C"], "cartesian_positions_angstrom": [[-3.352, 3.978, -16.666], [-7.61, 2.508, -16.717], [-10.204, 8.844, -16.664], [-4.164, 0.231, -16.66], [-2.639, 7.738, -16.634], [-10.797, 5.126, -16.639], [-11.582, 1.468, -16.619], [-6.651, 6.376, -16.593], [-1.367, 5.522, -15.547], [-2.183, 1.902, -15.518], [-6.3, 0.498, -15.493], [-4.747, 8.181, -15.478], [-8.782, 6.585, -15.467], [-12.273, 9.232, -15.421], [-9.616, 2.997, -15.404], [-6.449, 4.042, -15.369], [-3.375, 2.084, -14.968], [-2.495, 5.788, -14.943], [-9.953, 6.852, -14.913], [-5.904, 8.318, -14.876], [-7.434, 0.62, -14.842], [-1.864, 9.512, -14.814], [-10.75, 3.224, -14.784], [-5.661, 4.858, -14.736], [-8.101, 8.482, -14.015], [-8.476, 4.65, -13.95], [-5.454, 2.341, -13.881], [-2.056, 0.055, -13.887], [-12.002, 7.211, -13.833], [-1.355, 3.605, -13.822], [-9.498, 0.998, -13.727], [-4.332, 6.464, -13.646], [-7.684, 2.308, -11.573], [-11.566, 2.15, -11.526], [-9.701, 5.63, -11.506], [-1.947, 5.573, -11.496], [-3.738, 2.19, -11.471], [-11.471, 8.926, -11.467], [-5.893, 5.499, -11.413], [-3.812, 8.72, -11.358], [-7.601, 8.961, -11.293], [-9.648, 3.363, -10.707], [-7.656, 0.085, -10.642], [-13.441, 9.941, -10.63], [-5.73, 3.287, -10.629], [-1.868, 3.349, -10.62], [-11.583, 6.713, -10.614], [-7.763, 6.694, -10.583], [-5.649, 9.991, -10.547], [-3.912, 6.536, -10.535], [-9.611, 3.339, -8.312], [-7.698, 0.044, -8.271], [-13.45, 9.996, -8.264], [-5.764, 3.301, -8.26], [-1.894, 3.345, -8.253], [-11.549, 6.685, -8.25], [-7.715, 6.663, -8.236], [-5.729, 10.001, -8.21], [-3.857, 6.628, -8.199], [-7.691, 4.433, -7.475], [-11.514, 4.456, -7.474], [-9.619, 1.132, -7.469], [-9.625, 7.806, -7.472], [-1.932, 7.78, -7.461], [-5.756, 1.097, -7.457], [-3.843, 4.408, -7.456], [-5.781, 7.767, -7.457], [-1.891, 1.123, -7.453], [-7.693, 4.442, -5.104], [-9.616, 7.773, -5.104], [-9.616, 1.11, -5.104], [-3.846, 4.442, -5.104], [-5.77, 7.773, -5.104], [-5.77, 1.11, -5.104], [-11.539, 4.442, -5.104], [-1.923, 7.773, -5.104], [-1.923, 1.11, -5.104], [-5.77, 5.552, -4.318], [-7.693, 8.883, -4.318], [-7.693, 2.221, -4.318], [-1.923, 5.552, -4.318], [-3.846, 8.883, -4.318], [-3.846, 2.221, -4.318], [-9.616, 5.552, -4.318], [-11.539, 8.883, -4.318], [-11.539, 2.221, -4.318], [-5.77, 5.552, -1.963], [-7.693, 8.883, -1.963], [-7.693, 2.221, -1.963], [-1.923, 5.552, -1.963], [-3.846, 8.883, -1.963], [-3.846, 2.221, -1.963], [-9.616, 5.552, -1.963], [-11.539, 8.883, -1.963], [-11.539, 2.221, -1.963], [-3.846, 6.662, -1.178], [-5.77, 9.993, -1.178], [-5.77, 3.331, -1.178], [-11.539, 6.662, -1.178], [-1.923, 9.993, -1.178], [-1.923, 3.331, -1.178], [-7.693, 6.662, -1.178], [-9.616, 9.993, -1.178], [-9.616, 3.331, -1.178], [-3.846, 6.662, 1.178], [-5.77, 9.993, 1.178], [-5.77, 3.331, 1.178], [-11.539, 6.662, 1.178], [-1.923, 9.993, 1.178], [-1.923, 3.331, 1.178], [-7.693, 6.662, 1.178], [-9.616, 9.993, 1.178], [-9.616, 3.331, 1.178], [-1.923, 7.773, 1.963], [-1.923, 1.11, 1.963], [-3.846, 4.442, 1.963], [-9.616, 7.773, 1.963], [-9.616, 1.11, 1.963], [-11.539, 4.442, 1.963], [-5.77, 7.773, 1.963], [-5.77, 1.11, 1.963], [-7.693, 4.442, 1.963], [-1.923, 7.773, 4.318], [-1.923, 1.11, 4.318], [-3.846, 4.442, 4.318], [-9.616, 7.773, 4.318], [-9.616, 1.11, 4.318], [-11.539, 4.442, 4.318], [-5.77, 7.773, 4.318], [-5.77, 1.11, 4.318], [-7.693, 4.442, 4.318], [-11.539, 8.883, 5.104], [-11.539, 2.221, 5.104], [-1.923, 5.552, 5.104], [-7.693, 8.883, 5.104], [-7.693, 2.221, 5.104], [-9.616, 5.552, 5.104], [-3.846, 8.883, 5.104], [-3.846, 2.221, 5.104], [-5.77, 5.552, 5.104], [-5.783, 5.554, 7.392], [-9.624, 5.572, 7.412], [-7.697, 2.174, 7.43], [-3.82, 2.256, 7.424], [-3.87, 8.939, 7.46], [-7.715, 8.943, 7.513], [-11.561, 8.839, 7.508], [-1.91, 5.495, 7.512], [-11.542, 2.216, 7.574], [-3.863, 6.674, 8.105], [-5.782, 3.336, 8.112], [-7.686, 6.675, 8.139], [-3.858, 0.094, 8.258], [-9.499, 3.403, 8.291], [-11.527, 6.6, 8.306], [-9.681, 9.984, 8.336], [-1.933, 9.918, 8.403], [-1.983, 3.299, 8.487], [-6.335, 3.433, 10.354], [-4.088, 6.781, 10.396], [-7.843, 6.168, 10.398], [-3.781, 0.803, 10.533], [-8.652, 3.906, 10.572], [-11.12, 2.285, 10.608], [-11.306, 6.161, 10.636], [-9.815, 9.974, 10.726], [-2.198, 9.397, 10.806], [-2.475, 2.839, 10.864], [-5.992, 1.328, 11.237], [-1.886, 7.061, 11.28], [-4.511, 8.906, 11.282], [-9.438, 7.66, 11.337], [-5.762, 5.465, 11.406], [-11.081, 2.412, 12.964], [-12.382, 4.634, 13.044], [-8.56, 2.016, 13.072], [-11.62, 8.331, 13.158], [-4.784, 3.246, 13.184], [-1.478, 0.761, 13.153], [-7.418, 9.457, 13.27], [-8.146, 5.799, 13.329], [-4.096, 6.966, 13.412], [-6.878, 3.601, 14.26], [-10.324, 6.104, 14.247], [-9.516, 9.877, 14.264], [-3.508, 1.157, 14.284], [-2.819, 4.802, 14.293], [-11.147, 2.457, 14.282], [-2.117, 8.708, 14.336], [-6.216, 7.357, 14.394], [-11.479, 6.322, 14.808], [-8.767, 0.094, 14.807], [-8.038, 3.779, 14.86], [-4.652, 1.278, 14.916], [-7.373, 7.53, 14.985], [-3.252, 8.835, 14.959], [-3.942, 4.981, 14.965], [-10.176, 4.119, 15.985], [-9.519, 7.913, 16.035], [-10.841, 0.457, 16.014], [-6.76, 1.648, 16.06], [-6.06, 5.343, 16.097], [-5.384, 9.157, 16.096], [-2.003, 6.653, 16.068], [-2.838, 2.919, 16.13], [-11.63, 8.261, 17.298], [-8.231, 5.731, 17.342], [-4.132, 7.006, 17.346], [-12.342, 4.447, 17.205], [-8.896, 1.999, 17.292], [-7.508, 9.496, 17.359], [-4.838, 3.235, 17.353], [-1.459, 0.843, 17.216], [-12.763, 8.444, 17.887], [-9.402, 5.899, 17.845], [-5.277, 7.158, 17.916], [-1.897, 4.675, 17.858], [-10.048, 2.182, 17.84], [-8.67, 9.638, 17.893], [-5.985, 3.417, 17.923], [-2.585, 0.919, 17.848], [-7.422, 7.489, 19.097], [-4.005, 5.021, 19.118], [-11.539, 6.251, 19.065], [-8.094, 3.745, 19.1], [-4.702, 1.266, 19.088], [-3.331, 8.813, 19.1], [-0.637, 2.528, 19.055], [-8.884, -0.0, 19.081], [-9.593, 7.765, 20.253], [-6.148, 5.363, 20.354], [-2.094, 6.654, 20.323], [-10.237, 4.09, 20.285], [-6.835, 1.61, 20.282], [-5.459, 9.17, 20.324], [-2.748, 2.896, 20.278], [-10.984, 0.394, 20.321], [-10.721, 7.979, 20.845], [-7.302, 5.502, 20.91], [-3.236, 6.854, 20.879], [-11.381, 4.303, 20.834], [-7.997, 1.74, 20.808], [-6.612, 9.294, 20.882], [-3.863, 3.018, 20.911], [-0.595, 0.58, 20.877]]}, "structure_relaxed_in_r2scan": {"lattice_angstrom": [[-1.923, 9.993, 0.0], [-11.539, 0.0, 0.0], [0.713, -2.995, 38.781]], "species": ["Y", "Y", "Y", "Y", "Y", "Y", "Y", "Y", "C", "C", "C", "C", "C", "C", "C", "C", "C", "C", "C", "C", "C", "C", "C", "C", "Y", "Y", "Y", "Y", "Y", "Y", "Y", "Y", "Si", "Si", "Si", "Si", "Si", "Si", "Si", "Si", "Si", "Si", "Si", "Si", "Si", "Si", "Si", "Si", "Si", "Si", "Si", "Si", "Si", "Si", "Si", "Si", "Si", "Si", "Si", "Si", "Si", "Si", "Si", "Si", "Si", "Si", "Si", "Si", "Si", "Si", "Si", "Si", "Si", "Si", "Si", "Si", "Si", "Si", "Si", "Si", "Si", "Si", "Si", "Si", "Si", "Si", "Si", "Si", "Si", "Si", "Si", "Si", "Si", "Si", "Si", "Si", "Si", "Si", "Si", "Si", "Si", "Si", "Si", "Si", "Si", "Si", "Si", "Si", "Si", "Si", "Si", "Si", "Si", "Si", "Si", "Si", "Si", "Si", "Si", "Si", "Si", "Si", "Si", "Si", "Si", "Si", "Si", "Si", "Si", "Si", "Si", "Si", "Si", "Si", "Si", "Si", "Si", "Si", "Si", "Si", "Si", "Si", "Si", "Si", "Si", "Si", "Si", "Si", "Si", "Si", "Si", "Si", "Si", "Si", "Si", "Si", "Si", "Si", "Si", "Si", "Si", "Si", "Si", "Y", "Si", "Si", "Si", "Si", "Si", "Si", "Si", "Si", "Si", "C", "Y", "Y", "Y", "Y", "Y", "Y", "Y", "Y", "C", "C", "C", "C", "C", "C", "C", "C", "C", "C", "C", "C", "C", "C", "C", "Y", "Y", "Y", "Y", "Y", "Y", "Y", "Y", "C", "C", "C", "C", "C", "C", "C", "C", "C", "C", "C", "C", "C", "C", "C", "C", "Y", "Y", "Y", "Y", "Y", "Y", "Y", "Y", "C", "C", "C", "C", "C", "C", "C", "C", "C", "C", "C", "C", "C", "C", "C", "C"], "cartesian_positions_angstrom": [[-3.404, 3.98, -16.633], [-7.601, 2.502, -16.716], [-10.204, 8.845, -16.681], [-4.16, 0.187, -16.663], [-2.607, 7.738, -16.624], [-10.744, 5.115, -16.613], [-11.552, 1.46, -16.618], [-6.622, 6.308, -16.576], [-1.317, 5.514, -15.556], [-2.159, 1.899, -15.555], [-6.286, 0.503, -15.473], [-4.717, 8.158, -15.488], [-8.78, 6.482, -15.444], [-12.262, 9.214, -15.426], [-9.62, 2.968, -15.384], [-6.399, 4.026, -15.359], [-3.349, 2.038, -15.004], [-2.444, 5.791, -14.965], [-9.935, 6.867, -14.945], [-5.891, 8.281, -14.921], [-7.444, 0.574, -14.872], [-1.87, 9.505, -14.857], [-10.765, 3.207, -14.791], [-5.522, 4.802, -14.784], [-8.066, 8.432, -14.039], [-8.382, 4.578, -13.891], [-5.401, 2.33, -13.852], [-2.036, 0.027, -13.896], [-11.95, 7.185, -13.789], [-1.36, 3.575, -13.791], [-9.499, 0.94, -13.72], [-4.276, 6.439, -13.648], [-7.693, 2.292, -11.553], [-11.559, 2.147, -11.497], [-9.711, 5.639, -11.504], [-1.945, 5.569, -11.504], [-3.714, 2.212, -11.462], [-11.525, 8.933, -11.444], [-5.929, 5.502, -11.432], [-3.844, 8.729, -11.363], [-7.639, 8.973, -11.315], [-9.646, 3.374, -10.687], [-7.691, 0.063, -10.628], [-13.484, 9.944, -10.593], [-5.735, 3.299, -10.637], [-1.859, 3.356, -10.596], [-11.595, 6.71, -10.6], [-7.774, 6.707, -10.576], [-5.687, 9.998, -10.555], [-3.926, 6.534, -10.558], [-9.617, 3.348, -8.296], [-7.715, 0.048, -8.261], [-13.468, 10.001, -8.24], [-5.771, 3.309, -8.264], [-1.898, 3.35, -8.237], [-11.556, 6.692, -8.242], [-7.722, 6.674, -8.229], [-5.748, 10.013, -8.215], [-3.871, 6.631, -8.215], [-7.695, 4.442, -7.475], [-11.521, 4.465, -7.469], [-9.63, 1.137, -7.462], [-9.632, 7.81, -7.469], [-1.947, 7.779, -7.462], [-5.772, 1.106, -7.458], [-3.85, 4.416, -7.46], [-5.786, 7.779, -7.462], [-1.91, 1.126, -7.448], [-7.693, 4.442, -5.104], [-9.616, 7.773, -5.104], [-9.616, 1.11, -5.104], [-3.846, 4.442, -5.104], [-5.77, 7.773, -5.104], [-5.77, 1.11, -5.104], [-11.539, 4.442, -5.104], [-1.923, 7.773, -5.104], [-1.923, 1.11, -5.104], [-5.77, 5.552, -4.318], [-7.693, 8.883, -4.318], [-7.693, 2.221, -4.318], [-1.923, 5.552, -4.318], [-3.846, 8.883, -4.318], [-3.846, 2.221, -4.318], [-9.616, 5.552, -4.318], [-11.539, 8.883, -4.318], [-11.539, 2.221, -4.318], [-5.77, 5.552, -1.963], [-7.693, 8.883, -1.963], [-7.693, 2.221, -1.963], [-1.923, 5.552, -1.963], [-3.846, 8.883, -1.963], [-3.846, 2.221, -1.963], [-9.616, 5.552, -1.963], [-11.539, 8.883, -1.963], [-11.539, 2.221, -1.963], [-3.846, 6.662, -1.178], [-5.77, 9.993, -1.178], [-5.77, 3.331, -1.178], [-11.539, 6.662, -1.178], [-1.923, 9.993, -1.178], [-1.923, 3.331, -1.178], [-7.693, 6.662, -1.178], [-9.616, 9.993, -1.178], [-9.616, 3.331, -1.178], [-3.846, 6.662, 1.178], [-5.77, 9.993, 1.178], [-5.77, 3.331, 1.178], [-11.539, 6.662, 1.178], [-1.923, 9.993, 1.178], [-1.923, 3.331, 1.178], [-7.693, 6.662, 1.178], [-9.616, 9.993, 1.178], [-9.616, 3.331, 1.178], [-1.923, 7.773, 1.963], [-1.923, 1.11, 1.963], [-3.846, 4.442, 1.963], [-9.616, 7.773, 1.963], [-9.616, 1.11, 1.963], [-11.539, 4.442, 1.963], [-5.77, 7.773, 1.963], [-5.77, 1.11, 1.963], [-7.693, 4.442, 1.963], [-1.923, 7.773, 4.318], [-1.923, 1.11, 4.318], [-3.846, 4.442, 4.318], [-9.616, 7.773, 4.318], [-9.616, 1.11, 4.318], [-11.539, 4.442, 4.318], [-5.77, 7.773, 4.318], [-5.77, 1.11, 4.318], [-7.693, 4.442, 4.318], [-11.539, 8.883, 5.104], [-11.539, 2.221, 5.104], [-1.923, 5.552, 5.104], [-7.693, 8.883, 5.104], [-7.693, 2.221, 5.104], [-9.616, 5.552, 5.104], [-3.846, 8.883, 5.104], [-3.846, 2.221, 5.104], [-5.77, 5.552, 5.104], [-5.775, 5.557, 7.393], [-9.631, 5.578, 7.415], [-7.683, 2.182, 7.431], [-3.8, 2.248, 7.415], [-3.856, 8.941, 7.458], [-7.717, 8.933, 7.503], [-11.557, 8.85, 7.504], [-1.905, 5.494, 7.512], [-11.53, 2.234, 7.571], [-3.854, 6.678, 8.104], [-5.756, 3.334, 8.107], [-7.685, 6.668, 8.14], [-3.859, 0.08, 8.232], [-9.484, 3.412, 8.29], [-11.53, 6.614, 8.321], [-9.671, 9.986, 8.33], [-1.924, 9.938, 8.397], [-1.982, 3.297, 8.49], [-6.31, 3.408, 10.347], [-4.096, 6.783, 10.394], [-7.846, 6.16, 10.403], [-3.777, 0.793, 10.494], [-8.624, 3.897, 10.574], [-11.117, 2.285, 10.6], [-11.321, 6.16, 10.64], [-9.82, 9.97, 10.703], [-2.222, 9.406, 10.805], [-2.494, 2.842, 10.845], [-5.972, 1.308, 11.237], [-1.914, 7.071, 11.287], [-4.515, 8.917, 11.293], [-9.434, 7.668, 11.334], [-5.761, 5.447, 11.402], [-11.067, 2.402, 12.988], [-12.43, 4.629, 13.051], [-8.542, 1.994, 13.098], [-11.658, 8.333, 13.168], [-4.801, 3.237, 13.213], [-1.47, 0.73, 13.2], [-7.404, 9.46, 13.304], [-8.156, 5.815, 13.344], [-4.132, 6.952, 13.418], [-6.873, 3.571, 14.312], [-10.331, 6.086, 14.267], [-9.487, 9.882, 14.32], [-3.496, 1.139, 14.335], [-2.848, 4.796, 14.33], [-11.13, 2.434, 14.297], [-2.13, 8.716, 14.388], [-6.243, 7.347, 14.428], [-11.484, 6.324, 14.821], [-8.771, 0.045, 14.795], [-8.043, 3.785, 14.876], [-4.655, 1.266, 14.937], [-7.388, 7.534, 15.042], [-3.283, 8.796, 14.986], [-3.966, 4.99, 14.998], [-10.178, 4.116, 16.011], [-9.541, 7.91, 16.052], [-10.854, 0.454, 16.066], [-6.762, 1.644, 16.106], [-6.07, 5.347, 16.117], [-5.386, 9.158, 16.125], [-2.008, 6.664, 16.096], [-2.805, 2.912, 16.164], [-11.642, 8.264, 17.303], [-8.24, 5.71, 17.34], [-4.132, 7.001, 17.362], [-12.326, 4.45, 17.232], [-8.895, 1.99, 17.29], [-7.513, 9.501, 17.385], [-4.821, 3.232, 17.355], [-1.446, 0.829, 17.237], [-12.771, 8.448, 17.904], [-9.396, 5.898, 17.867], [-5.281, 7.164, 17.918], [-1.883, 4.694, 17.882], [-10.043, 2.186, 17.854], [-8.68, 9.632, 17.907], [-5.971, 3.403, 17.919], [-2.576, 0.92, 17.879], [-7.43, 7.493, 19.12], [-4.001, 5.02, 19.137], [-11.528, 6.267, 19.061], [-8.094, 3.722, 19.12], [-4.677, 1.26, 19.099], [-3.344, 8.844, 19.093], [-0.616, 2.547, 19.064], [-8.902, 0.0, 19.082], [-9.586, 7.779, 20.252], [-6.156, 5.352, 20.341], [-2.092, 6.67, 20.322], [-10.225, 4.087, 20.292], [-6.836, 1.593, 20.266], [-5.467, 9.154, 20.327], [-2.719, 2.925, 20.286], [-11.018, 0.416, 20.336], [-10.718, 7.995, 20.844], [-7.298, 5.497, 20.926], [-3.233, 6.857, 20.882], [-11.365, 4.32, 20.844], [-7.992, 1.727, 20.801], [-6.617, 9.301, 20.893], [-3.85, 3.016, 20.9], [-0.612, 0.611, 20.919]]}}, {"contact_face": "(101)", "contact_strains_percent": [6.9, 3.5], "area_angstrom2": 102.5, "formula": "C56Si128Y35", "electron_barrier_eV": 0.76, "hole_barrier_eV": 0.36, "interface_energy_J_per_m2": 0.04, "k_mesh": [4, 2, 1], "largest_force_eV_per_angstrom": 0.047, "relaxation_settled": true, "thickest_mixed_layer_angstrom": 0.0, "contact_atoms": 91, "contact_atoms_over_3.6_angstrom_from_the_semiconductors": 73, "structure_from_the_learned_potential": {"lattice_angstrom": [[-7.693, 0.0, 0.0], [3.846, -13.324, 0.0], [1.141, 3.826, 39.309]], "species": ["Y", "Y", "Y", "Y", "Y", "Y", "Y", "C", "C", "C", "C", "C", "C", "C", "C", "C", "C", "C", "C", "C", "C", "Y", "Y", "Y", "Y", "Y", "Y", "Y", "Si", "Si", "Si", "Si", "Si", "Si", "Si", "Si", "Si", "Si", "Si", "Si", "Si", "Si", "Si", "Si", "Si", "Si", "Si", "Si", "Si", "Si", "Si", "Si", "Si", "Si", "Si", "Si", "Si", "Si", "Si", "Si", "Si", "Si", "Si", "Si", "Si", "Si", "Si", "Si", "Si", "Si", "Si", "Si", "Si", "Si", "Si", "Si", "Si", "Si", "Si", "Si", "Si", "Si", "Si", "Si", "Si", "Si", "Si", "Si", "Si", "Si", "Si", "Si", "Si", "Si", "Si", "Si", "Si", "Si", "Si", "Si", "Si", "Si", "Si", "Si", "Si", "Si", "Si", "Si", "Si", "Si", "Si", "Si", "Si", "Si", "Si", "Si", "Si", "Si", "Si", "Si", "Si", "Si", "Si", "Si", "Si", "Si", "Si", "Si", "Si", "Si", "Si", "Si", "Si", "Si", "Si", "Si", "Si", "Si", "Si", "Si", "Si", "Si", "Si", "Si", "Si", "Si", "Si", "Si", "Si", "Si", "Si", "Si", "Si", "Si", "Si", "Si", "Y", "Y", "Y", "Y", "Y", "Y", "Y", "C", "C", "C", "C", "C", "C", "C", "C", "C", "C", "C", "C", "C", "C", "Y", "Y", "Y", "Y", "Y", "Y", "Y", "C", "C", "C", "C", "C", "C", "C", "C", "C", "C", "C", "C", "C", "C", "Y", "Y", "Y", "Y", "Y", "Y", "Y", "C", "C", "C", "C", "C", "C", "C", "C", "C", "C", "C", "C", "C", "C"], "cartesian_positions_angstrom": [[-2.386, -10.935, -16.657], [1.488, -5.184, -16.652], [-2.332, -3.324, -16.652], [1.54, -12.83, -16.634], [1.516, -8.999, -16.619], [-2.303, -7.13, -16.612], [-6.123, -1.404, -16.629], [-0.621, -1.377, -15.537], [-4.488, -7.185, -15.495], [-4.471, -3.32, -15.49], [-0.637, -5.162, -15.473], [-0.654, -8.922, -15.459], [-0.626, -12.889, -15.479], [-4.49, -10.939, -15.446], [-1.802, -1.408, -14.964], [2.027, -7.109, -14.922], [2.015, -10.918, -14.885], [-1.82, -5.192, -14.888], [-5.651, -3.309, -14.894], [-1.823, -9.003, -14.865], [-1.796, -12.838, -14.874], [-0.19, -10.903, -14.059], [-3.992, -5.275, -13.993], [-0.102, -3.217, -13.922], [-3.915, -1.466, -13.86], [-3.933, -12.878, -13.825], [-0.087, -6.985, -13.808], [-3.952, -9.064, -13.786], [-5.888, -1.132, -11.552], [-1.996, -7.761, -11.53], [-1.884, -1.128, -11.528], [1.916, -7.78, -11.523], [-3.79, -11.061, -11.468], [0.064, -4.59, -11.413], [-3.796, -4.285, -11.35], [0.051, -11.121, -11.264], [-3.882, -0.074, -10.669], [-3.877, -6.586, -10.653], [3.824, -13.276, -10.621], [1.986, -9.977, -10.595], [-1.803, -3.328, -10.596], [-1.898, -9.962, -10.597], [-5.796, -3.318, -10.597], [-0.029, -6.769, -10.591], [-3.853, -0.042, -8.287], [-3.854, -6.643, -8.276], [3.842, -13.307, -8.254], [-1.882, -3.32, -8.242], [1.957, -9.977, -8.241], [-5.777, -3.318, -8.244], [-1.923, -9.977, -8.243], [-0.005, -6.693, -8.234], [-1.912, -12.212, -7.48], [1.907, -12.212, -7.481], [-1.924, -5.548, -7.472], [-5.776, -5.546, -7.471], [-3.834, -2.241, -7.46], [0.013, -8.902, -7.453], [-3.832, -8.859, -7.45], [0.014, -2.201, -7.448], [0.0, -2.221, -5.104], [1.923, -12.214, -5.104], [0.0, -8.883, -5.104], [-3.846, -2.221, -5.104], [-1.923, -12.214, -5.104], [-3.846, -8.883, -5.104], [-5.77, -5.552, -5.104], [-1.923, -5.552, -5.104], [-5.77, -1.11, -4.318], [-3.846, -11.104, -4.318], [1.923, -7.773, -4.318], [-1.923, -1.11, -4.318], [0.0, -11.104, -4.318], [-1.923, -7.773, -4.318], [-3.846, -4.442, -4.318], [0.0, -4.442, -4.318], [-5.77, -1.11, -1.963], [-3.846, -11.104, -1.963], [1.923, -7.773, -1.963], [-1.923, -1.11, -1.963], [0.0, -11.104, -1.963], [-1.923, -7.773, -1.963], [-3.846, -4.442, -1.963], [0.0, -4.442, -1.963], [-3.846, 0.0, -1.178], [-1.923, -9.993, -1.178], [-3.846, -6.662, -1.178], [0.0, 0.0, -1.178], [1.923, -9.993, -1.178], [0.0, -6.662, -1.178], [-1.923, -3.331, -1.178], [-5.77, -3.331, -1.178], [-3.846, 0.0, 1.178], [-1.923, -9.993, 1.178], [-3.846, -6.662, 1.178], [0.0, 0.0, 1.178], [1.923, -9.993, 1.178], [0.0, -6.662, 1.178], [-1.923, -3.331, 1.178], [-5.77, -3.331, 1.178], [1.923, -12.214, 1.963], [0.0, -8.883, 1.963], [-1.923, -5.552, 1.963], [-1.923, -12.214, 1.963], [-3.846, -8.883, 1.963], [-5.77, -5.552, 1.963], [0.0, -2.221, 1.963], [-3.846, -2.221, 1.963], [1.923, -12.214, 4.318], [0.0, -8.883, 4.318], [-1.923, -5.552, 4.318], [-1.923, -12.214, 4.318], [-3.846, -8.883, 4.318], [-5.77, -5.552, 4.318], [0.0, -2.221, 4.318], [-3.846, -2.221, 4.318], [-3.846, -11.104, 5.104], [1.923, -7.773, 5.104], [0.0, -4.442, 5.104], [0.0, -11.104, 5.104], [-1.923, -7.773, 5.104], [-3.846, -4.442, 5.104], [-5.77, -1.11, 5.104], [-1.923, -1.11, 5.104], [-0.01, -4.458, 7.447], [-0.011, -11.128, 7.45], [-3.86, -11.08, 7.453], [-3.856, -4.423, 7.456], [-1.921, -1.114, 7.471], [-5.777, -1.114, 7.472], [1.932, -7.769, 7.482], [-1.937, -7.782, 7.48], [-3.849, -13.289, 8.234], [-1.913, -3.343, 8.238], [1.891, -10.003, 8.239], [-5.802, -3.344, 8.242], [-1.919, -10.018, 8.249], [-0.008, -6.674, 8.253], [-3.847, -0.021, 8.272], [-3.841, -6.622, 8.279], [-1.884, -3.335, 10.59], [1.86, -9.994, 10.59], [-3.849, -13.213, 10.593], [-5.865, -3.343, 10.596], [-1.942, -10.038, 10.607], [-0.016, -6.695, 10.622], [-3.841, -0.079, 10.648], [-3.829, -6.589, 10.658], [-3.881, -8.868, 11.248], [-3.874, -2.377, 11.358], [-0.035, -2.077, 11.392], [-0.058, -8.909, 11.462], [1.888, -12.193, 11.515], [-5.831, -5.556, 11.517], [-1.883, -12.252, 11.544], [-1.846, -5.511, 11.567], [-0.098, -10.861, 13.794], [-3.947, -12.934, 13.82], [-0.105, -7.057, 13.825], [-3.961, -5.108, 13.856], [-0.149, -3.377, 13.939], [-3.974, -1.291, 13.983], [-3.89, -9.001, 14.064], [-2.252, -7.083, 14.871], [-2.233, -10.905, 14.86], [-2.278, -3.276, 14.906], [-6.117, -1.398, 14.912], [1.612, -8.994, 14.9], [1.609, -12.807, 14.916], [-6.092, -5.173, 14.949], [-3.4, -10.984, 15.459], [-3.42, -7.026, 15.479], [0.426, -8.986, 15.467], [-3.458, -3.246, 15.5], [0.393, -1.439, 15.498], [0.436, -12.739, 15.5], [0.423, -5.216, 15.527], [-1.774, -5.2, 16.634], [-1.757, -12.79, 16.623], [2.125, -10.922, 16.624], [-5.59, -7.086, 16.634], [-5.586, -3.267, 16.656], [-1.731, -1.414, 16.652], [-1.674, -8.992, 16.656], [-0.06, -3.294, 17.93], [-3.915, -5.179, 17.929], [-0.057, -7.098, 17.93], [-3.878, -9.003, 17.868], [-0.025, -10.887, 17.904], [-3.896, -12.803, 17.914], [-3.905, -1.369, 17.922], [-1.236, -3.297, 18.451], [-5.085, -5.189, 18.463], [-1.235, -7.086, 18.452], [-5.042, -8.992, 18.424], [-1.203, -10.9, 18.425], [2.626, -12.807, 18.447], [-5.077, -1.373, 18.453], [-3.386, -3.29, 19.672], [0.447, -5.196, 19.666], [-3.412, -7.097, 19.649], [0.497, -8.994, 19.657], [-3.358, -10.897, 19.645], [0.464, -12.802, 19.644], [0.45, -1.385, 19.656], [-5.553, -3.283, 20.863], [-1.715, -5.188, 20.88], [2.121, -7.092, 20.886], [-1.683, -9.002, 20.852], [2.17, -10.894, 20.84], [-1.697, -12.788, 20.86], [-1.714, -1.389, 20.872], [0.967, -3.279, 21.392], [-2.891, -5.202, 21.404], [0.957, -7.083, 21.444], [-2.86, -8.985, 21.374], [0.998, -10.906, 21.372], [-2.874, -12.801, 21.383], [-2.884, -1.391, 21.41]]}, "structure_relaxed_in_r2scan": {"lattice_angstrom": [[-7.693, 0.0, 0.0], [3.846, -13.324, 0.0], [1.138, 3.854, 39.25]], "species": ["Y", "Y", "Y", "Y", "Y", "Y", "Y", "C", "C", "C", "C", "C", "C", "C", "C", "C", "C", "C", "C", "C", "C", "Y", "Y", "Y", "Y", "Y", "Y", "Y", "Si", "Si", "Si", "Si", "Si", "Si", "Si", "Si", "Si", "Si", "Si", "Si", "Si", "Si", "Si", "Si", "Si", "Si", "Si", "Si", "Si", "Si", "Si", "Si", "Si", "Si", "Si", "Si", "Si", "Si", "Si", "Si", "Si", "Si", "Si", "Si", "Si", "Si", "Si", "Si", "Si", "Si", "Si", "Si", "Si", "Si", "Si", "Si", "Si", "Si", "Si", "Si", "Si", "Si", "Si", "Si", "Si", "Si", "Si", "Si", "Si", "Si", "Si", "Si", "Si", "Si", "Si", "Si", "Si", "Si", "Si", "Si", "Si", "Si", "Si", "Si", "Si", "Si", "Si", "Si", "Si", "Si", "Si", "Si", "Si", "Si", "Si", "Si", "Si", "Si", "Si", "Si", "Si", "Si", "Si", "Si", "Si", "Si", "Si", "Si", "Si", "Si", "Si", "Si", "Si", "Si", "Si", "Si", "Si", "Si", "Si", "Si", "Si", "Si", "Si", "Si", "Si", "Si", "Si", "Si", "Si", "Si", "Si", "Si", "Si", "Si", "Si", "Si", "Y", "Y", "Y", "Y", "Y", "Y", "Y", "C", "C", "C", "C", "C", "C", "C", "C", "C", "C", "C", "C", "C", "C", "Y", "Y", "Y", "Y", "Y", "Y", "Y", "C", "C", "C", "C", "C", "C", "C", "C", "C", "C", "C", "C", "C", "C", "Y", "Y", "Y", "Y", "Y", "Y", "Y", "C", "C", "C", "C", "C", "C", "C", "C", "C", "C", "C", "C", "C", "C"], "cartesian_positions_angstrom": [[-2.44, -10.946, -16.656], [1.464, -5.175, -16.65], [-2.334, -3.363, -16.64], [1.583, -12.847, -16.596], [1.533, -9.007, -16.596], [-2.271, -7.174, -16.586], [-6.086, -1.412, -16.595], [-0.588, -1.37, -15.546], [-4.471, -7.258, -15.495], [-4.473, -3.322, -15.443], [-0.647, -5.168, -15.45], [-0.639, -8.868, -15.416], [-0.599, -12.995, -15.409], [-4.512, -10.966, -15.422], [-1.774, -1.462, -14.995], [2.036, -7.096, -14.969], [1.978, -10.934, -14.899], [-1.848, -5.222, -14.918], [-5.672, -3.344, -14.908], [-1.833, -9.058, -14.907], [-1.798, -12.847, -14.901], [-0.217, -10.921, -14.086], [-3.991, -5.332, -13.976], [-0.094, -3.216, -13.881], [-3.817, -1.544, -13.759], [-3.9, -12.889, -13.781], [-0.032, -6.945, -13.754], [-3.917, -9.131, -13.748], [-5.897, -1.141, -11.548], [-1.998, -7.772, -11.527], [-1.848, -1.128, -11.51], [1.936, -7.774, -11.518], [-3.816, -11.072, -11.443], [0.031, -4.613, -11.408], [-3.816, -4.264, -11.37], [0.04, -11.127, -11.307], [-3.87, -0.073, -10.676], [-3.864, -6.578, -10.649], [3.84, -13.283, -10.595], [1.962, -9.979, -10.59], [-1.821, -3.332, -10.591], [-1.91, -9.98, -10.604], [-5.828, -3.33, -10.597], [-0.024, -6.786, -10.583], [-3.86, -0.041, -8.288], [-3.855, -6.632, -8.273], [3.842, -13.302, -8.234], [-1.892, -3.316, -8.238], [1.946, -9.973, -8.24], [-5.79, -3.314, -8.242], [-1.932, -9.969, -8.246], [-0.01, -6.693, -8.227], [-1.912, -12.202, -7.481], [1.901, -12.207, -7.484], [-1.924, -5.543, -7.471], [-5.782, -5.542, -7.473], [-3.843, -2.237, -7.462], [0.006, -8.9, -7.452], [-3.841, -8.852, -7.454], [0.005, -2.197, -7.445], [0.0, -2.221, -5.104], [1.923, -12.214, -5.104], [0.0, -8.883, -5.104], [-3.846, -2.221, -5.104], [-1.923, -12.214, -5.104], [-3.846, -8.883, -5.104], [-5.77, -5.552, -5.104], [-1.923, -5.552, -5.104], [-5.77, -1.11, -4.318], [-3.846, -11.104, -4.318], [1.923, -7.773, -4.318], [-1.923, -1.11, -4.318], [0.0, -11.104, -4.318], [-1.923, -7.773, -4.318], [-3.846, -4.442, -4.318], [0.0, -4.442, -4.318], [-5.77, -1.11, -1.963], [-3.846, -11.104, -1.963], [1.923, -7.773, -1.963], [-1.923, -1.11, -1.963], [0.0, -11.104, -1.963], [-1.923, -7.773, -1.963], [-3.846, -4.442, -1.963], [0.0, -4.442, -1.963], [-3.846, 0.0, -1.178], [-1.923, -9.993, -1.178], [-3.846, -6.662, -1.178], [0.0, 0.0, -1.178], [1.923, -9.993, -1.178], [0.0, -6.662, -1.178], [-1.923, -3.331, -1.178], [-5.77, -3.331, -1.178], [-3.846, 0.0, 1.178], [-1.923, -9.993, 1.178], [-3.846, -6.662, 1.178], [0.0, 0.0, 1.178], [1.923, -9.993, 1.178], [0.0, -6.662, 1.178], [-1.923, -3.331, 1.178], [-5.77, -3.331, 1.178], [1.923, -12.214, 1.963], [0.0, -8.883, 1.963], [-1.923, -5.552, 1.963], [-1.923, -12.214, 1.963], [-3.846, -8.883, 1.963], [-5.77, -5.552, 1.963], [0.0, -2.221, 1.963], [-3.846, -2.221, 1.963], [1.923, -12.214, 4.318], [0.0, -8.883, 4.318], [-1.923, -5.552, 4.318], [-1.923, -12.214, 4.318], [-3.846, -8.883, 4.318], [-5.77, -5.552, 4.318], [0.0, -2.221, 4.318], [-3.846, -2.221, 4.318], [-3.846, -11.104, 5.104], [1.923, -7.773, 5.104], [0.0, -4.442, 5.104], [0.0, -11.104, 5.104], [-1.923, -7.773, 5.104], [-3.846, -4.442, 5.104], [-5.77, -1.11, 5.104], [-1.923, -1.11, 5.104], [-0.011, -4.463, 7.445], [-0.01, -11.137, 7.454], [-3.859, -11.086, 7.453], [-3.856, -4.428, 7.463], [-1.921, -1.119, 7.475], [-5.782, -1.12, 7.472], [1.931, -7.774, 7.485], [-1.944, -7.789, 7.483], [-3.85, -13.292, 8.233], [-1.911, -3.347, 8.24], [1.893, -10.008, 8.237], [-5.806, -3.346, 8.243], [-1.919, -10.025, 8.253], [-0.015, -6.68, 8.237], [-3.852, -0.032, 8.274], [-3.844, -6.626, 8.291], [-1.868, -3.329, 10.595], [1.875, -9.99, 10.586], [-3.863, -13.193, 10.592], [-5.873, -3.333, 10.599], [-1.932, -10.021, 10.616], [-0.039, -6.691, 10.599], [-3.859, -0.089, 10.651], [-3.851, -6.595, 10.68], [-3.876, -8.87, 11.305], [-3.871, -2.403, 11.379], [-0.033, -2.045, 11.406], [-0.037, -8.899, 11.445], [1.858, -12.189, 11.512], [-5.879, -5.55, 11.501], [-1.883, -12.239, 11.547], [-1.845, -5.505, 11.566], [-0.111, -10.804, 13.761], [-3.979, -12.986, 13.768], [-0.112, -7.062, 13.785], [-4.026, -5.041, 13.771], [-0.138, -3.402, 13.895], [-3.951, -1.246, 13.956], [-3.834, -9.002, 14.101], [-2.224, -7.089, 14.909], [-2.2, -10.867, 14.908], [-2.238, -3.261, 14.927], [-6.071, -1.384, 14.941], [1.675, -8.992, 14.92], [1.618, -12.836, 14.962], [-6.098, -5.136, 14.976], [-3.396, -11.058, 15.415], [-3.424, -6.931, 15.414], [0.472, -8.971, 15.446], [-3.436, -3.248, 15.466], [0.422, -1.445, 15.475], [0.437, -12.691, 15.505], [0.412, -5.238, 15.534], [-1.784, -5.202, 16.612], [-1.771, -12.75, 16.604], [2.125, -10.921, 16.608], [-5.618, -7.074, 16.604], [-5.568, -3.238, 16.647], [-1.695, -1.434, 16.651], [-1.594, -8.988, 16.663], [-0.028, -3.278, 17.896], [-3.926, -5.171, 17.914], [-0.059, -7.112, 17.913], [-3.842, -8.997, 17.812], [0.008, -10.862, 17.882], [-3.91, -12.802, 17.902], [-3.89, -1.386, 17.886], [-1.203, -3.303, 18.435], [-5.089, -5.188, 18.453], [-1.235, -7.07, 18.449], [-4.99, -8.977, 18.401], [-1.172, -10.904, 18.413], [2.617, -12.817, 18.44], [-5.056, -1.359, 18.436], [-3.33, -3.282, 19.661], [0.416, -5.197, 19.636], [-3.436, -7.094, 19.632], [0.533, -8.984, 19.625], [-3.301, -10.884, 19.632], [0.416, -12.794, 19.608], [0.452, -1.377, 19.634], [-5.53, -3.268, 20.821], [-1.725, -5.174, 20.844], [2.091, -7.099, 20.858], [-1.662, -9.01, 20.811], [2.196, -10.884, 20.801], [-1.713, -12.769, 20.83], [-1.724, -1.392, 20.836], [0.995, -3.27, 21.356], [-2.903, -5.217, 21.374], [0.941, -7.082, 21.447], [-2.838, -8.961, 21.345], [1.031, -10.906, 21.335], [-2.889, -12.809, 21.367], [-2.888, -1.364, 21.393]]}}], "notes_on_the_results": {"notes": ["the search could add or remove atoms at the chemical potentials given, as if from a reservoir, and the interface energy includes what that gained; had the two crystals been their only source, with pure elements left over, the same cells would give 0.45 J/m², or less if those elements reacted in turn"]}, "run_times": ["structure search with the learned potential PET-MAD, 8 runs (179 to 248 atoms): 1,041 to 2,129 s each on 16 vCPUs (AMD EPYC).", "r²SCAN relaxation in our DFT code, 3 runs (219 to 248 atoms): 348 to 497 s each on 16 vCPUs (AMD EPYC).", "r²SCAN single point in our DFT code (248 atoms): 664 s on 16 vCPUs (AMD EPYC).", "r²SCAN single point in our DFT code, 2 runs (219 to 245 atoms): 124 to 265 s each on 16 vCPUs (AMD EPYC, Intel Xeon)."]}